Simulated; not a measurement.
{"formula": "RhIrPt6", "space_group": "P4/mmm", "property": "Bader charges", "method": {"name": "r²SCAN, with Bader's analysis of the density", "program": "our DFT code", "known_error": "In our tests on over 100 crystals, our DFT code's and VASP's mean charges of an element differed by 0.01 e in the median, and by about 0.3 e at most, in perchlorates, where our DFT code's match a calculation with all the electrons."}, "notes": ["A Bader charge is not an oxidation state: in a salt it's usually smaller, and in an alloy it also counts how the atoms share the space.", "Our own script averages the atoms' charges, and gives any maximum of the density on a bond between two like atoms of a non-metal or metalloid to those atoms.", "Electrons between the atoms, as in an electride, count as an atom's unless the density has a maximum there.", "The values leave out spin–orbit coupling."], "values": {"mean_charges_e": {"Rh": 0.24, "Ir": 0.16, "Pt": -0.07}, "mean_basin_volumes_Å3": {"Rh": 13.5, "Ir": 14.8, "Pt": 15.2}}, "structure": {"cell": {"a": 3.91, "c": 7.827}, "sites": [["Rh", "1a", 0, 0, 0], ["Ir", "1b", 0, 0, 0.5], ["Pt", "1c", 0.5, 0.5, 0], ["Pt", "1d", 0.5, 0.5, 0.5], ["Pt", "4i", 0, 0.5, 0.2506]], "relaxed_in": "r²SCAN", "starting_structure": "a calculated one from the Alexandria database"}, "ground_state": {"method": "r²SCAN", "program": "our DFT code", "energy_above_hull_meV_per_atom": 51, "magnetic_order": "none"}, "run_times": {"this_property": ["Our DFT code, r²SCAN single point with Bader charges (8 atoms, 810 k-points): 34 s on 4 vCPUs (Intel Xeon)."]}}